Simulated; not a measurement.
{"title": "Oxidant's insertion, on α-cristobalite SiO₂(101) with 4.9 single silanols per nm²: first HfCp(NMe₂)₃ binds at O–H and loses NMe₂ as HNMe₂; and in this step O₃ enters a C–H bond of the grafted group's NMe₂", "sort": "oxidant's insertion", "process": "Steps of this sort occur in a co-reactant's half-cycle of atomic layer deposition. These molecules and this surface are one of many combinations that were calculated for comparison, and need not be a working process.", "equation": "O–Hf(C₅H₅)(NMe₂)₂* + O₃ → O–Hf(C₅H₅)(NMe₂)(NMeCH₂–OOOH)*", "notation": "A star marks what is bound to the surface. The atoms before a grafted atom count the surface's hydrogens that its ligands have taken, and it may be bonded to more. Cp is cyclopentadienyl and NMe₂ is dimethylamido.", "surface": "α-cristobalite SiO₂(101) with 4.9 single silanols per nm², carrying the product of O–H* + HfCp(NMe₂)₃ → O–Hf(C₅H₅)(NMe₂)₂* + HNMe₂. Its Hf atom is bonded to one O of the face's own", "molecules": ["HfCp(NMe₂)₃, (cyclopentadienyl)tris(dimethylamido)hafnium", "O₃, ozone"], "series": [{"series": "on several surfaces: first HfCp(NMe₂)₃ binds at X–H and loses NMe₂ as HNMe₂; and in this step O₃ enters a C–H bond of the grafted group's NMe₂", "what_changes": "the surface", "here": "α-cristobalite SiO₂(101) with 4.9 single silanols per nm²"}, {"series": "on α-cristobalite SiO₂(101) with 4.9 single silanols per nm²: first M(C₅H₅)(NMe₂)₃ binds at O–H and loses NMe₂ as HNMe₂; and in this step O₃ enters a C–H bond of the grafted group's NMe₂", "what_changes": "the central atom M", "here": "Hf"}, {"series": "on α-cristobalite SiO₂(101) with 4.9 single silanols per nm²: first a precursor of Hf binds at O–H and loses NMe₂ as HNMe₂; and in this step O₃ enters a C–H bond of the grafted group's NMe₂", "what_changes": "the rest of the precursor", "here": "HfCp(NMe₂)₃"}], "method": {"slab": "The slab was cut from the bulk crystal, with two sheets of tetrahedra. Its lowest layers are held at the bulk's places, and their cut bonds are capped with H. Its top was annealed with the learned potential PET-MAD-S 1.6, and r²SCAN+rVV10 then chose among several forms. The cell has r²SCAN+rVV10's own lattice constants. For this record DFT relaxed all but the 40 held atoms of the slab's 140 (HfSi₃₂C₉H₃₂N₂O₆₄), in a periodic cell of 12.86 by 12.86 Å at 99° (1.63 nm²) that is 27.5 Å high.", "dft": "Plane-wave PAW DFT in our DFT code, with a cutoff of 540 eV (around which the plane waves fade out), the Γ point alone, Gaussian smearing of 0.01 eV and a dipole correction. Each gas is one molecule in a box, at the same cutoff. Structures were converged on r²SCAN+rVV10's own forces, to 0.03 eV/Å unless a doubt says otherwise, by our optimiser, in which a learned potential only chooses the next point. Each energy is then a single point with a search for lower electronic states, magnetic ones included. The values in HSE06-D3(BJ), rev-vdW-DF2 and RPBE are such single points on r²SCAN+rVV10's structures, and not those methods' own minima or saddles. RPBE has no dispersion term, so can put a state that dispersion binds, as it does a large adsorbed molecule, far too high.", "search": "Paths were searched with the potential PET-MAD (PET-MAD-S 1.6, learned from r²SCAN without spin), with D3(BJ) added. From 6 choices of reacting atoms it relaxed 317 poses with the bonds half made, tried to climb from 51 of them to saddles, and drove the bonds from 20 other starts, and found 27 paths, repeats included. The choices were of these sorts: at a CH₃ bonded to one N; at a CH₃ bonded to one Hf and one N. A second learned potential made 173 further searches for saddles and relaxed 200 poses of the adsorbed gas. The path that is given began as the second potential's proposal. 8 of the lowest paths were then tried in DFT. The record gives one that runs downhill from the gas if there is one, and otherwise the lowest, preferring those without side reactions. Each saddle has a negative curvature in DFT, and was followed down on both sides. A lower path, or another reaction altogether, may exist. Any barrier between the gas and the path's start wasn't searched for in DFT.", "clusters": "A value “on a cluster” is the slab's in HSE06-D3(BJ), plus the named method's less HSE06-D3(BJ)'s on C7H14HfN2O4, which is cut from each structure around the reacting atoms, with H on its 3 cut bonds. A gas is its own cluster. Those runs are our DFT code's, all-electron and scalar-relativistic, with the functionals in x2c-TZVPPall with added diffuse functions, and with no counterpoise correction. Whatever the cluster leaves out, such as most of a molecule's binding by dispersion, stays the hybrid's.", "zero_point_terms": "They are harmonic, from the vibrations of 8 atoms at and around the reacting bonds, with all the others held. Each is for r²SCAN+rVV10's own states, and needn't suit a method whose value is between others."}, "known_errors": ["This sort of step hasn't been checked against measurements. Where 17 of our saddles' energies from the gas were set against experiments, mostly for small molecules on silicon and metals, r²SCAN+rVV10 was off by 0.38 eV on average (70% of their mean size), and too low in 16. On the same structures the error was 0.30 eV (55%) in rev-vdW-DF2, 0.28 eV (51%) in RPBE.", "In 97 random steps of this kind, searched with one potential, a second search with twice the tries found a path more than 0.1 eV lower, or one with no barrier, in 16, where barriers averaged 0.9 eV. Three slower ones hadn't ended, and neither search can find a mechanism that wasn't among its routes.", "On our structures, mostly of non-metals, VASP's single points repeated 133 of r²SCAN+rVV10's barriers to 0.008 eV on average (1% of their mean size), and 159 reaction energies to 0.012 eV (1%). A finer k-mesh moved such values by under 0.01 eV on average (under 1%), and by 0.17 eV at most.", "Energies are electronic ones, extrapolated to no smearing, with no zero-point, thermal or entropy terms and no spin–orbit coupling. They hold for this slab and coverage, and the slab's size wasn't varied for this case."], "doubts": ["Ozone is partly a diradical, which one determinant describes poorly, so its barriers are less sure than the others'.", "Some of these results are doubtful; see the notes after them."], "reacting_bonds": {"site_and_mechanism": "at a CH₃ bonded to one N", "bonds_to_form": ["C132–O141", "H136–O143"], "bonds_to_break": ["C132–H136"]}, "outcome": "One saddle was found on the path.", "values": [{"quantity": "barrier", "definition": "The energy of the saddle less that of the adsorbed complex. The path itself starts 0.50 eV above the latter, and no barrier between those two was calculated. In RPBE, another of the path's saddles or minima gives a larger value, which is the one given.", "eV": {"r²SCAN+rVV10": 0.5, "HSE06-D3(BJ)": 0.48, "rev-vdW-DF2": 0.05, "RPBE": 0.04, "ωB97M-V on a cluster": null}, "agreement": "The slab's 3 methods with dispersion span 0.45 eV, or 90% of r²SCAN+rVV10's value.", "zero_point_term_to_add_eV": {"r²SCAN+rVV10": -0.05}}, {"quantity": "saddle's energy from the gas", "definition": "The energy of the saddle less that of the reactants apart. It's negative where the saddle lies below the gas's level.", "eV": {"r²SCAN+rVV10": -0.72, "HSE06-D3(BJ)": -0.3, "rev-vdW-DF2": -0.72, "RPBE": -0.28, "ωB97M-V on a cluster": null}, "agreement": "The slab's 3 methods with dispersion agree on the sign, and span 0.42 eV, or 58% of r²SCAN+rVV10's value. RPBE, without dispersion, has the same sign as r²SCAN+rVV10.", "zero_point_term_to_add_eV": {"r²SCAN+rVV10": -0.03}}, {"quantity": "reverse barrier", "definition": "The energy of the saddle less that of the path's end.", "eV": {"r²SCAN+rVV10": 2.0, "HSE06-D3(BJ)": 2.41, "rev-vdW-DF2": 1.68, "RPBE": 1.35, "ωB97M-V on a cluster": null}, "agreement": "The slab's 3 methods with dispersion span 0.73 eV, or 37% of r²SCAN+rVV10's value.", "zero_point_term_to_add_eV": {"r²SCAN+rVV10": -0.17}}, {"quantity": "adsorption energy, with the surface already a radical", "definition": "The energy of the adsorbed complex less that of the reactants apart. In that state the surface already has unpaired spins, so the gas isn't merely adsorbed. Only places near the reacting sites were searched.", "eV": {"r²SCAN+rVV10": -1.22, "HSE06-D3(BJ)": -0.78, "rev-vdW-DF2": -0.77, "RPBE": -0.03, "ωB97M-V on a cluster": null}, "agreement": "The slab's 3 methods with dispersion agree on the sign, and span 0.45 eV, or 37% of r²SCAN+rVV10's value.", "zero_point_term_to_add_eV": {"r²SCAN+rVV10": 0.02}}, {"quantity": "reaction energy", "definition": "The energy of the path's end less that of the reactants apart. It's negative where the step releases energy. The product is the minimum in which this path ends, and may not be the lowest.", "eV": {"r²SCAN+rVV10": -2.72, "HSE06-D3(BJ)": -2.71, "rev-vdW-DF2": -2.4, "RPBE": -1.63, "ωB97M-V on a cluster": null}, "agreement": "The slab's 3 methods with dispersion agree on the sign, and span 0.32 eV, or 12% of r²SCAN+rVV10's value. RPBE, without dispersion, has the same sign as r²SCAN+rVV10.", "zero_point_term_to_add_eV": {"r²SCAN+rVV10": 0.15}}], "rate_constants": {"about": "log₁₀ of rates in s⁻¹ over one saddle at one site, by harmonic transition-state theory. Each takes its method's energies, and r²SCAN+rVV10's quantum vibrations of the atoms that the zero-point terms cover, with those under 50 cm⁻¹ raised to that. The spread is that of the methods with dispersion. It isn't the whole error, since tunnelling, other paths, anharmonic motion and the other atoms' entropy are left out. None is given where a barrier is too low for the theory, or from a molecule that the method binds by under 3kT. They haven't been checked against measurements, and aren't rates of growth or etching.", "tables": [{"of": "From the gas over the saddle. It's for a free site and an ideal gas at 1 Torr, and holds while adsorbed molecules mostly desorb again. None is given where they would mostly fill the site.", "rates": [{"celsius": 200, "log10_per_second": {"r²SCAN+rVV10": null, "HSE06-D3(BJ)": 4.2, "rev-vdW-DF2": null, "RPBE": 4.0}}, {"celsius": 300, "log10_per_second": {"r²SCAN+rVV10": null, "HSE06-D3(BJ)": 3.7, "rev-vdW-DF2": null, "RPBE": 3.5}}, {"celsius": 400, "log10_per_second": {"r²SCAN+rVV10": null, "HSE06-D3(BJ)": 3.3, "rev-vdW-DF2": null, "RPBE": 3.1}}]}, {"of": "From the adsorbed complex over the saddle. The molecule can desorb instead, so this doesn't rank gases by how readily they react. In RPBE another saddle or minimum gives a larger rise, so there the step is probably slower.", "rates": [{"celsius": 100, "log10_per_second": {"r²SCAN+rVV10": 5.8, "HSE06-D3(BJ)": 6.1, "rev-vdW-DF2": null, "RPBE": null}}, {"celsius": 200, "log10_per_second": {"r²SCAN+rVV10": 7.0, "HSE06-D3(BJ)": 7.3, "rev-vdW-DF2": null, "RPBE": null}}, {"celsius": 300, "log10_per_second": {"r²SCAN+rVV10": 7.9, "HSE06-D3(BJ)": 8.1, "rev-vdW-DF2": null, "RPBE": null}}, {"celsius": 400, "log10_per_second": {"r²SCAN+rVV10": 8.4, "HSE06-D3(BJ)": 8.6, "rev-vdW-DF2": null, "RPBE": null}}]}, {"of": "Backwards from the path's end over the saddle.", "rates": [{"celsius": 100, "log10_per_second": {"r²SCAN+rVV10": -11.6, "HSE06-D3(BJ)": -17.2, "rev-vdW-DF2": -7.3, "RPBE": -2.9}, "spread_in_decades": 9.9}, {"celsius": 200, "log10_per_second": {"r²SCAN+rVV10": -6.3, "HSE06-D3(BJ)": -10.7, "rev-vdW-DF2": -2.9, "RPBE": 0.6}, "spread_in_decades": 7.8}, {"celsius": 300, "log10_per_second": {"r²SCAN+rVV10": -2.8, "HSE06-D3(BJ)": -6.4, "rev-vdW-DF2": 0.0, "RPBE": 2.9}, "spread_in_decades": 6.4}, {"celsius": 400, "log10_per_second": {"r²SCAN+rVV10": -0.4, "HSE06-D3(BJ)": -3.4, "rev-vdW-DF2": 2.0, "RPBE": 4.5}, "spread_in_decades": 5.4}]}]}, "notes": ["A separate search over sites and conformers found no product of this equation alone that lies more than 0.05 eV below this path's.", "In HSE06-D3(BJ) the atoms' moments differ much from r²SCAN+rVV10's in the path's start and the saddle.", "ωB97M-V on a cluster gave no energy for the arriving gas, the path's start, the saddle and the adsorbed complex. A closed shell or a doublet on the cluster can't stand for the slab's spin."], "states": {"about": "All of these are r²SCAN+rVV10's, unless a key names another method. An atom's number is its place in the cell, and a bonded neighbour is any atom within about 1.3 times the sum of the covalent radii, which at a saddle can be a mere contact. Energies count from the surface before the step, with any arriving gas far away. An imaginary wavenumber is from DFT's curvature along a direction that the optimiser's model gave, so its size is a lower limit. Stiff vibrations are the harmonic ones above 1300 cm⁻¹, of the atoms around the reacting bonds alone. Atoms' moments are Hirshfeld's. A slab's gap and edges are those of the whole thin slab at its k-points, surface states and underside included, so they aren't the material's own. Where a molecule has no bound empty level, its LUMO is a state of its box. The dipole is the whole cell's, and is positive where its positive end is on top.", "in_order": [{"state": "the surface before the step", "is": "a minimum", "lengths_Å": {"C132–H136": 1.09}, "stiff_vibrations_per_cm": [1447, 1486, 1500, 2952, 2992, 3114], "bonded_neighbours_Å": {"C132": "H136 1.09, H135 1.10, H137 1.10, N133 1.44", "H136": "C132 1.09"}, "bader_charges_e": {"C132": 0.42, "H136": -0.01}, "gap_eV": {"r²SCAN+rVV10": 4.27, "HSE06-D3(BJ)": 5.05}, "band_edges_from_the_vacuum_eV": {"r²SCAN+rVV10": {"highest_filled": -5.33, "lowest_empty": -1.06}, "HSE06-D3(BJ)": {"highest_filled": -5.92, "lowest_empty": -0.87}}, "dipole_e_Å": 0.47}, {"state": "the arriving gas", "is": "a molecule of O₃", "bonded_neighbours_Å": {"O141": "O142 1.27", "O143": "O142 1.27"}, "bader_charges_e": {"O141": -0.1, "O143": -0.1}, "moments_muB": {"molecule": 0.0, "O141": 0.34, "O143": -0.34}, "homo_lumo_gap_eV": {"r²SCAN+rVV10": 2.37, "HSE06-D3(BJ)": 4.42}}, {"state": "the adsorbed complex", "is": "a minimum off the path, the lowest that was found with the gas whole, which may lie at another site", "energy_eV": -1.22, "lengths_Å": {"O143–Hf112": 2.11, "O142–Hf112": 2.96}, "stiff_vibrations_per_cm": [1404, 1452, 1487, 2972, 3052, 3136], "bonded_neighbours_Å": {"Hf112": "O98 1.96, O143 2.11, N124 2.14, N133 2.29, C114 2.47, C113 2.48, C115 2.51, C117 2.54, C116 2.55", "O142": "O141 1.26, O143 1.48", "O143": "O142 1.48, Hf112 2.11"}, "bader_charges_e": {"Hf112": 2.49, "O142": 0.08, "O143": -0.61, "sum over the atoms from the gas": -0.73}, "moments_muB": {"cell": 0.0, "N133": -0.64, "O141": 0.48, "O142": 0.37}, "gap_eV": {"r²SCAN+rVV10": 1.18, "HSE06-D3(BJ)": 2.06}, "dipole_e_Å": 0.96, "other_bonds_since_the_reactants": "Hf112–O143 formed"}, {"state": "the path's start", "is": "a minimum", "energy_eV": -0.72, "lengths_Å": {"C132–O141": 3.43, "H136–O143": 1.53, "C132–H136": 1.17}, "stiff_vibrations_per_cm": [1381, 1447, 1480, 2080, 3011, 3095], "bonded_neighbours_Å": {"C132": "H137 1.09, H135 1.09, H136 1.17, N133 1.40", "H136": "C132 1.17", "O141": "O142 1.33", "O143": "O142 1.30"}, "bader_charges_e": {"C132": 0.37, "H136": 0.2, "O141": -0.37, "O143": -0.28, "sum over the atoms from the gas": -0.55}, "gap_eV": {"r²SCAN+rVV10": 1.41, "HSE06-D3(BJ)": 2.11}, "dipole_e_Å": 0.47}, {"state": "the saddle", "is": "a saddle", "energy_eV": -0.72, "lengths_Å": {"C132–O141": 3.41, "H136–O143": 1.39, "C132–H136": 1.22}, "angles_deg": {"H136–C132–O141": 46, "C132–H136–O143": 163}, "imaginary_wavenumber_per_cm": 228, "stiff_vibrations_per_cm": [1329, 1454, 1487, 1626, 3015, 3108], "bonded_neighbours_Å": {"C132": "H137 1.09, H135 1.09, H136 1.22, N133 1.38", "H136": "C132 1.22", "O141": "O142 1.34", "O143": "O142 1.32"}, "bader_charges_e": {"C132": 0.38, "H136": 0.26, "O141": -0.39, "O143": -0.3, "sum over the atoms from the gas": -0.62}, "gap_eV": {"r²SCAN+rVV10": 1.62, "HSE06-D3(BJ)": 2.36}, "dipole_e_Å": 0.5}, {"state": "the path's end", "is": "a minimum", "energy_eV": -2.72, "lengths_Å": {"C132–O141": 1.47, "H136–O143": 0.98, "C132–H136": 3.76}, "stiff_vibrations_per_cm": [1306, 1366, 1474, 1488, 2980, 3106, 3430], "bonded_neighbours_Å": {"C132": "H137 1.09, H135 1.10, N133 1.41, O141 1.47", "H136": "O143 0.98", "O141": "O142 1.43, C132 1.47", "O143": "H136 0.98, O142 1.44"}, "bader_charges_e": {"C132": 0.85, "H136": 0.63, "O141": -0.55, "O143": -0.61, "sum over the atoms from the gas": -1.22}, "gap_eV": {"r²SCAN+rVV10": 4.25, "HSE06-D3(BJ)": 5.21}, "dipole_e_Å": 0.52}]}, "structures": {"about": "Positions in Å of the reacting groups and the atoms that hold them, with the vacuum along +z. The slab is periodic in its plane, so two bonded atoms may be printed a cell apart. The minima and saddles are r²SCAN+rVV10's.", "the path's start": "C132 -1.05 11.54 17.96; N133 -0.72 11.51 16.60; H135 -1.81 12.29 18.21; H136 -1.54 10.52 18.24; H137 -0.18 11.63 18.62; O141 -3.16 9.42 16.28; O142 -2.05 8.92 16.81; O143 -1.99 9.06 18.11", "the saddle": "C132 -1.09 11.52 17.95; N133 -0.75 11.51 16.61; H135 -1.87 12.24 18.22; H136 -1.59 10.45 18.20; H137 -0.23 11.56 18.63; O141 -3.22 9.46 16.26; O142 -2.11 8.94 16.80; O143 -2.04 9.13 18.10", "the path's end": "C132 -1.42 9.90 16.82; N133 -0.64 10.95 16.31; H135 -2.38 10.24 17.25; H136 -0.70 6.43 15.55; H137 -0.88 9.30 17.54; O141 -1.91 8.97 15.78; O142 -0.78 8.29 15.25; O143 -0.49 7.19 16.13"}, "notes_on_the_results": {"doubts": ["The path's start lies 0.50 eV above the adsorbed complex. No path up to it was converged, so a higher saddle may lie there. Or a much easier way may start from that complex.", "In the adsorbed complex the surface's own atoms have moments of 1.0 μB in all, where they had almost none. So an electron has already passed, or a bond has opened, and any value that counts from that state isn't from the unreacted gas.", "One of the potential's lowest adsorbed complexes reacted as DFT relaxed it, by this step or another, so there may be a way with no barrier, or a deeper well before the saddle."]}, "run_times": ["search for the lowest product with the learned potential PET-MAD and D3(BJ), 2 runs (143 to 150 atoms): 647 to 857 s each on 16 vCPUs (AMD EPYC, Intel Xeon).", "first guesses at the step's saddles with the learned potential PET-MAD and D3(BJ), 2 runs (143 to 150 atoms): 430 to 579 s each on 16 vCPUs (AMD EPYC, Intel Xeon).", "relaxations with a learned potential, and not DFT, 3 runs (140 to 143 atoms): 37 to 48 s each on one shared H100.", "checks of the proposed structures with the learned potential PET-MAD and D3(BJ), 3 runs (143 to 150 atoms): 49 to 608 s each on 8 vCPUs (AMD EPYC).", "r²SCAN+rVV10 relaxation in our DFT code, with the learned potential PET-MAD choosing the steps, 17 runs (112 to 143 atoms): 32 to 766 s each on 16 vCPUs (AMD EPYC, AMD EPYC 9755, Intel Xeon, Intel Xeon 6975P-C).", "r²SCAN+rVV10 single point in our DFT code, with a search for lower electronic states, 20 runs (112 to 143 atoms): 43 to 506 s each on 16 vCPUs (AMD EPYC, AMD EPYC 9755, Intel Xeon, Intel Xeon 6975P-C).", "r²SCAN+rVV10 relaxation of a molecule in our DFT code, with the learned potential PET-MAD choosing the steps (38 atoms): 103 s on 16 vCPUs (AMD EPYC).", "r²SCAN+rVV10 single point of a molecule in our DFT code, with a search for lower electronic states (38 atoms): 48 s on 16 vCPUs (AMD EPYC).", "search for the step's paths with the learned potential PET-MAD and D3(BJ) (143 atoms): 23,360 s on 16 vCPUs (AMD EPYC).", "searches for saddles and their ends with a learned potential, and not DFT, 3 runs (143 atoms): 48 to 308 s each on one shared H100.", "turning groups about their bonds, with no energies: 4 s on 4 vCPUs (AMD EPYC).", "r²SCAN+rVV10 relaxation of a molecule in our DFT code, with the learned potential PET-MAD choosing the steps, 2 runs (3 atoms): 18 to 55 s each on 8 vCPUs (AMD EPYC).", "r²SCAN+rVV10 single point of a molecule in our DFT code, with a search for lower electronic states, 2 runs (3 atoms): 31 to 55 s each on 8 vCPUs (AMD EPYC).", "r²SCAN+rVV10 search for saddles and their ends in our DFT code, with the learned potential PET-MAD choosing the steps (143 atoms): 23,394 s on 16 vCPUs (Intel Xeon).", "rev-vdW-DF2 single point of a molecule in our DFT code, with a search for lower electronic states (3 atoms): 19 s on 8 vCPUs (AMD EPYC).", "RPBE single point of a molecule in our DFT code, with a search for lower electronic states (3 atoms): 10 s on 8 vCPUs (AMD EPYC).", "HSE06-D3(BJ) single point of a molecule in our DFT code, with a search for lower electronic states (3 atoms): 12 s on 8 vCPUs (AMD EPYC).", "rev-vdW-DF2 single point in our DFT code, with a search for lower electronic states (140 atoms): 69 s on 16 vCPUs (AMD EPYC).", "RPBE single point in our DFT code, with a search for lower electronic states (140 atoms): 44 s on 16 vCPUs (AMD EPYC).", "HSE06-D3(BJ) single point in our DFT code, with a search for lower electronic states (140 atoms): 14 s on one H200.", "rev-vdW-DF2 single points on 4 structures in our DFT code, with a search for lower electronic states (143 atoms): 891 s on 16 vCPUs (AMD EPYC).", "RPBE single points on 4 structures in our DFT code, with a search for lower electronic states (143 atoms): 371 s on 16 vCPUs (AMD EPYC).", "HSE06-D3(BJ) single points on 4 structures in our DFT code, with a search for lower electronic states (143 atoms): 101 s on one H100.", "r²SCAN+rVV10 force constants by finite differences in our DFT code, 5 runs (140 to 143 atoms): 389 to 3,926 s each on 16 vCPUs (AMD EPYC, AMD EPYC 9755, Intel Xeon 6975P-C).", "r²SCAN+rVV10 force constants by finite differences in our DFT code (3 atoms): 103 s on 8 vCPUs (AMD EPYC).", "single points of a molecule or a capped cluster in HSE06-D3(BJ), ωB97M-V, r²SCAN+rVV10, in a triple-zeta basis, in our DFT code, 2 runs (25 to 28 atoms): 54 to 68 s each on 8 vCPUs (Intel Xeon)."]}